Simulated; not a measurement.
{"formula": "C14H11NO2S", "space_group": "P-1", "property": "spin–orbit splittings at the band edges", "method": {"name": "r²SCAN with spin–orbit coupling", "program": "dft", "known_error": "In our tests on 11 semiconductors with no atom heavier than tellurium, r²SCAN's split-off energies were typically 5% under the measured ones (in Carrier and Wei, arXiv:cond-mat/0403409), while its gaps are usually too narrow, and its spin splittings have had only one test against measurement (Sakano et al., arXiv:1205.3005)."}, "notes": ["The bands, and so the gap, were made self-consistent with spin–orbit coupling, with no atom moved.", "The crystal has an inversion, which with time reversal keeps every level twofold, so no band's spins are split.", "Coordinates of k are in the reciprocal axes of the conventional cell.", "The remaining notes are on the crystal's structure and ground state.", "In a crystal of molecules, the gap in r²SCAN+rVV10 was typically 35 to 45% narrower than by G₀W₀ in our tests."], "values": {"r²SCAN_gap_without_the_coupling_eV": 3.86, "r²SCAN_gap_with_the_coupling_eV": 3.86, "valence_top_at": "near k = (0.37, 0, 0.08)", "conduction_bottom_at": "near k = (0.56, 0.08, −0.25)", "valence_spin_splitting_meV": 0, "valence_spin_splitting_coefficient_α_eV_Å": 0, "conduction_spin_splitting_meV": 0, "conduction_spin_splitting_coefficient_α_eV_Å": 0}, "structure": {"cell": {"a": 8.018, "b": 9.448, "c": 9.548, "alpha": 117.42, "beta": 113.32, "gamma": 92.18}, "sites": [["C", "2i", 0.01, 0.0435, 0.222], ["C", "2i", 0.038, 0.8279, 0.8056], ["C", "2i", 0.0941, 0.2888, 0.2141], ["C", "2i", 0.1239, 0.3207, 0.7169], ["C", "2i", 0.128, 0.3772, 0.8814], ["C", "2i", 0.1932, 0.028, 0.2701], ["C", "2i", 0.2324, 0.4206, 0.6967], ["C", "2i", 0.2418, 0.5331, 0.0254], ["C", "2i", 0.2772, 0.2735, 0.2602], ["C", "2i", 0.3226, 0.1447, 0.2879], ["C", "2i", 0.3476, 0.577, 0.8414], ["C", "2i", 0.3524, 0.6328, 0.0063], ["C", "2i", 0.4411, 0.3846, 0.2924], ["C", "2i", 0.4644, 0.685, 0.822], ["H", "2i", 0.0334, 0.2001, 0.6034], ["H", "2i", 0.0555, 0.3908, 0.1971], ["H", "2i", 0.0963, 0.0421, 0.7905], ["H", "2i", 0.0405, 0.3014, 0.8972], ["H", "2i", 0.1811, 0.8179, 0.841], ["H", "2i", 0.2247, 0.3784, 0.5672], ["H", "2i", 0.2351, 0.9323, 0.2983], ["H", "2i", 0.2439, 0.579, 0.1532], ["H", "2i", 0.4427, 0.7538, 0.1188], ["H", "2i", 0.4548, 0.5167, 0.3561], ["H", "2i", 0.4664, 0.1887, 0.0655], ["O", "2i", 0.3459, 0.7848, 0.4484], ["O", "2i", 0.3884, 0.9686, 0.7524], ["N", "2i", 0.3832, 0.663, 0.6408], ["S", "2i", 0.4336, 0.8334, 0.6335]], "relaxed_in": "r²SCAN+rVV10", "starting_structure": "a measured one from the Crystallography Open Database"}, "ground_state": {"method": "r²SCAN+rVV10", "program": "dft", "energy_above_hull_meV_per_atom": 263, "magnetic_order": "none"}, "notes_on_the_results": {"notes": ["Without the coupling, neither edge is a threefold level that lies clear of the other bands, so no split-off energy is given.", "The remaining notes are on the crystal's structure and ground state.", "Its volume ends 7% smaller than in the measured structure from which it began. The calculation leaves out thermal and zero-point expansion."]}, "run_times": {"this_property": ["r²SCAN single point, 2 runs (58 atoms): 12 s (3×3×3 k-mesh) and 37 s (80 k-points) on 16 vCPUs (Intel Xeon).", "r²SCAN single point with band energies, 3 runs (58 atoms, 3×3×3 k-mesh): from 14 s (bands at 108 k-points) to 32 s (bands at 76 k-points) on 16 vCPUs, summing to 61 s.", "r²SCAN+SOC single point with band energies (58 atoms, 3×3×3 k-mesh, with a search for the band edges over many further k-points): 17 s on 16 vCPUs (AMD EPYC).", "Together these used 34 vCPU-minutes."]}}